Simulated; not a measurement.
{"series": "TiCpCl3* + Al(CH3)2* → TiCpCl2* + Al(CH3)2Cl* (Cp is cyclopentadienyl, C5H5), on the clean faces of conductors", "what_changes": "the face", "about": "These values are gathered from the members' own records, and the series may have further members that aren't given here. A pair of members is compared in the methods that have both. The methods disagree on it if two put it in opposite orders, each by more than any stated margin, and it's otherwise too close to tell if one is within that margin. Signs are counted likewise. A percentage is null where the mean size is within the margin. Agreement between methods doesn't show that they're right.", "quantities": [{"quantity": "the reaction's energy, in eV", "methods_and_checks": ["Plane-wave PAW DFT. rev-vdW-DF2 made the structures and vibrations, from starts that learned potentials proposed, and r²SCAN+rVV10, optB88-vdW and RPBE are single points on those structures. optB88-vdW is close kin to rev-vdW-DF2, so their agreement shows little, and RPBE has no dispersion, so it binds large fragments too weakly. A star marks what is adsorbed. Each fragment is alone in its cell on a clean face, where a film that grows is crowded and rough. Energies are electronic, with no zero-point energy unless they say so. Against 9 binding energies of H, O and small molecules on Ru, Rh and Ir, derived from measurements, the mean absolute error was 0.33 eV (29% of the mean size) in rev-vdW-DF2, 0.49 (43%) in r²SCAN+rVV10, 0.33 (29%) in optB88-vdW and 0.29 (25%) in RPBE. In rev-vdW-DF2, all of them were too strong. RPBE's error is mostly that of NH₃ and two alkanes, which it binds too weakly or not at all. In rev-vdW-DF2, 7 differences between them of over 0.2 eV (0.61 on average) were 25% off, and 100% had the right sign. So rev-vdW-DF2 missed our pass mark (0.2 eV and 25%, with differences under 50% off and 85% right in sign). Trends between faces are barely tested. No measured case had a halogen, a precursor or a large ligand, or was on Mo or a compound. In all 26 whole reactions that were checked against tabulated enthalpies (of metal halides, carbonyls and RuO₄), all four methods put the way from the gaseous precursor to the film too far uphill, by a mean 1.6 to 1.9 eV a molecule (47% to 57% of the mean size). Their spread doesn't show this error, and how it's shared among the steps is unknown."], "members": [{"member": "Al₃Ti(110)", "note": "TiCpCl3* is taken as it lands from the gas, with no full bond from its Ti to the slab. A form with one may be much lower, and may be the one in which it lands on another face. TiCpCl3* has a moment in r²SCAN+rVV10 that differs from rev-vdW-DF2's by over 2 μB, so that energy may include the slab's own magnetism. TiCpCl2* has a moment in r²SCAN+rVV10 that differs from rev-vdW-DF2's by over 2 μB, so that energy may include the slab's own magnetism.", "rev-vdW-DF2": -0.81, "r²SCAN+rVV10": -0.77, "optB88-vdW": -0.7, "RPBE": -0.28}, {"member": "γ-TiAl(110)", "note": "TiCpCl3* is taken as it lands from the gas, with no full bond from its Ti to the slab. A form with one may be much lower, and may be the one in which it lands on another face. TiCpCl3* has a moment, but r²SCAN+rVV10 would make the whole slab a magnet. So that method ran without spin, and its energy includes rev-vdW-DF2's change with spin, of -0.10 eV. TiCpCl3* has a moment in RPBE that differs from rev-vdW-DF2's by over 2 μB, so that energy may include the slab's own magnetism. TiCpCl2* has a moment, but r²SCAN+rVV10 would make the whole slab a magnet. So that method ran without spin, and its energy includes rev-vdW-DF2's change with spin, of -0.02 eV. TiCpCl2* has a moment in RPBE that differs from rev-vdW-DF2's by over 2 μB, so that energy may include the slab's own magnetism.", "rev-vdW-DF2": -1.24, "r²SCAN+rVV10": -1.4, "optB88-vdW": -1.12, "RPBE": -0.7}], "agreement": {"margin": 0.05, "all methods but RPBE": {"on_each_member's_sign": {"agree": 2, "disagree": 0}, "on_each_pair's_order": {"agree": 1, "disagree": 0}}, "all methods": {"on_each_member's_sign": {"agree": 2, "disagree": 0}, "on_each_pair's_order": {"agree": 1, "disagree": 0}}, "r²SCAN+rVV10 against rev-vdW-DF2": {"on_each_member's_sign": {"agree": 2, "disagree": 0}, "on_each_pair's_order": {"agree": 1, "disagree": 0}, "mean_difference": -0.06, "mean_absolute_difference_as_percent_of_the_mean_size": 9.8, "mean_absolute_difference_in_changes_between_members_as_percent_of_their_mean_size": 46.5}, "optB88-vdW against rev-vdW-DF2": {"on_each_member's_sign": {"agree": 2, "disagree": 0}, "on_each_pair's_order": {"agree": 1, "disagree": 0}, "mean_difference": 0.115, "mean_absolute_difference_as_percent_of_the_mean_size": 11.2, "mean_absolute_difference_in_changes_between_members_as_percent_of_their_mean_size": 2.3}, "RPBE against rev-vdW-DF2": {"on_each_member's_sign": {"agree": 2, "disagree": 0}, "on_each_pair's_order": {"agree": 1, "disagree": 0}, "mean_difference": 0.535, "mean_absolute_difference_as_percent_of_the_mean_size": 52.2, "mean_absolute_difference_in_changes_between_members_as_percent_of_their_mean_size": 2.3}}}, {"quantity": "the barrier, as the rise from the reactants to the highest of them, the top and the products, in eV", "methods_and_checks": ["Plane-wave PAW DFT. rev-vdW-DF2 made the structures and vibrations, from starts that learned potentials proposed, and r²SCAN+rVV10, optB88-vdW and RPBE are single points on those structures. optB88-vdW is close kin to rev-vdW-DF2, so their agreement shows little, and RPBE has no dispersion, so it binds large fragments too weakly. A star marks what is adsorbed. Each fragment is alone in its cell on a clean face, where a film that grows is crowded and rough. Energies are electronic, with no zero-point energy unless they say so. Against 15 barriers of small molecules on Ru, Rh, Ir and NiAl, derived from measurements (three are those of functionals that match molecular beams, one of them RPBE), the mean absolute error was 0.41 eV (46% of the mean size) in rev-vdW-DF2, 0.50 (55%) in r²SCAN+rVV10, 0.35 (39%) in optB88-vdW and 0.16 (18%) in RPBE. On average rev-vdW-DF2 put the 7 from the gas 0.56 eV (77%) too low, the 5 splittings on the surface 0.29 eV (31%) too low and the 3 recombinations 0.28 eV (22%) too high. In rev-vdW-DF2, 29 differences between them of over 0.2 eV (0.87 on average) were 58% off, and 86% had the right sign. So rev-vdW-DF2 missed our pass mark (0.2 eV and 25%, with differences under 50% off and 85% right in sign). RPBE met it. Trends between faces are barely tested. No measured case had a halogen, a precursor or a large ligand, or was on Mo or a silicide. In all 26 whole reactions that were checked against tabulated enthalpies (of metal halides, carbonyls and RuO₄), all four methods put the way from the gaseous precursor to the film too far uphill, by a mean 1.6 to 1.9 eV a molecule (47% to 57% of the mean size). Their spread doesn't show this error, and how it's shared among the steps is unknown."], "members": [{"member": "Al₃Ti(110)", "note": "Further bonds part past its top. TiCpCl3* is taken as it lands from the gas, with no full bond from its Ti to the slab. A form with one may be much lower, and may be the one in which it lands on another face. TiCpCl3* has a moment in r²SCAN+rVV10 that differs from rev-vdW-DF2's by over 2 μB, so that energy may include the slab's own magnetism. TiCpCl2* has a moment in r²SCAN+rVV10 that differs from rev-vdW-DF2's by over 2 μB, so that energy may include the slab's own magnetism. The minimum just before the top, with the reactants side by side, lies 0.16 eV below them apart, so the barrier from there is that much higher.", "rev-vdW-DF2": 0.0, "r²SCAN+rVV10": 0.0, "optB88-vdW": 0.0, "RPBE": 0.6}, {"member": "γ-TiAl(110)", "note": "On the lowest proposed path DFT couldn't converge this step's saddle, so the barrier is only an estimate, which may be too high or too low. TiCpCl3* is taken as it lands from the gas, with no full bond from its Ti to the slab. A form with one may be much lower, and may be the one in which it lands on another face. TiCpCl3* has a moment, but r²SCAN+rVV10 would make the whole slab a magnet. So that method ran without spin, and its energy includes rev-vdW-DF2's change with spin, of -0.10 eV. TiCpCl3* has a moment in RPBE that differs from rev-vdW-DF2's by over 2 μB, so that energy may include the slab's own magnetism. TiCpCl2* has a moment, but r²SCAN+rVV10 would make the whole slab a magnet. So that method ran without spin, and its energy includes rev-vdW-DF2's change with spin, of -0.02 eV. TiCpCl2* has a moment in RPBE that differs from rev-vdW-DF2's by over 2 μB, so that energy may include the slab's own magnetism. The top has a moment, but r²SCAN+rVV10 would make the whole slab a magnet. So that method ran without spin, and its energy includes rev-vdW-DF2's change with spin, of -0.18 eV. The top has a moment in RPBE that differs from rev-vdW-DF2's by over 2 μB, so that energy may include the slab's own magnetism. ", "rev-vdW-DF2": 0.0, "r²SCAN+rVV10": 0.0, "optB88-vdW": 0.0, "RPBE": 0.33}], "agreement": {"margin": 0.05, "all methods but RPBE": {"on_each_member's_sign": {"agree": 0, "disagree": 0, "too_close_to_tell": 2}, "on_each_pair's_order": {"agree": 0, "disagree": 0, "too_close_to_tell": 1}}, "all methods": {"on_each_member's_sign": {"agree": 0, "disagree": 0, "too_close_to_tell": 2}, "on_each_pair's_order": {"agree": 0, "disagree": 0, "too_close_to_tell": 1}}, "r²SCAN+rVV10 against rev-vdW-DF2": {"on_each_member's_sign": {"agree": 0, "disagree": 0, "too_close_to_tell": 2}, "on_each_pair's_order": {"agree": 0, "disagree": 0, "too_close_to_tell": 1}, "mean_difference": 0.0, "mean_absolute_difference_as_percent_of_the_mean_size": null, "mean_absolute_difference_in_changes_between_members_as_percent_of_their_mean_size": null}, "optB88-vdW against rev-vdW-DF2": {"on_each_member's_sign": {"agree": 0, "disagree": 0, "too_close_to_tell": 2}, "on_each_pair's_order": {"agree": 0, "disagree": 0, "too_close_to_tell": 1}, "mean_difference": 0.0, "mean_absolute_difference_as_percent_of_the_mean_size": null, "mean_absolute_difference_in_changes_between_members_as_percent_of_their_mean_size": null}, "RPBE against rev-vdW-DF2": {"on_each_member's_sign": {"agree": 0, "disagree": 0, "too_close_to_tell": 2}, "on_each_pair's_order": {"agree": 0, "disagree": 0, "too_close_to_tell": 1}, "mean_difference": 0.465, "mean_absolute_difference_as_percent_of_the_mean_size": null, "mean_absolute_difference_in_changes_between_members_as_percent_of_their_mean_size": null}}}]}